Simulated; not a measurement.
{"formula": "HfZrSn", "space_group": "P-62m", "property": "relaxed structure and formation energy", "method": {"name": "r²SCAN", "program": "dft", "known_error": "On alloys and other crystals with few anions or none in our tests, it missed measured formation enthalpies by 0.05 eV per atom and volumes by 1.5% on average. Its competing phases and elements may have used any of our builds. Put on one zero, their energies agreed within 0.13 meV per atom in nine of ten, but about one magnetic run in fifty ended in another state."}, "notes": ["A learned potential took the relaxation's first steps, and DFT finished it. No distortion of lower symmetry was looked for, except any that an order of spins or orbitals brings, so the crystal may be unstable against one.", "The values with spin–orbit coupling rest on a further run, with no atom moved. All the others leave it out.", "The hull is built from a list of measured and predicted phases of these elements, in the same method. Most of those were relaxed by a learned potential and then loosely by DFT, which in a few left the potential's cell as it was.", "In our tests the cohesive energies of 22 transition metals missed by 0.4 eV per atom on average, and a compound carries its elements' errors in proportion.", "The states at the Fermi level are averaged over about 0.1 eV.", "A label such as Sn1 counts that element's sites, in the structure's order.", "The formation energy is relative to hcp Hf, ω-Zr (lower in r²SCAN than its usual form) and grey Sn.", "Our list of phases has no other structure of this formula, so none was compared.", "r²SCAN puts grey tin, the reference for Sn, about 0.1 eV per atom too far below white tin, the metal (against the real difference in Mehl et al., arXiv:2010.07168). So a metal's formation energy can be about 0.1 eV too high for each Sn atom, as our fit to measured intermetallics also finds, with a wide scatter. That changes its energy above the hull only where elemental Sn is a competing phase."], "structure": {"cell": {"a": 7.734, "c": 3.923}, "sites": [["Hf", "3f", 0.2592, 0, 0], ["Zr", "3g", 0.5979, 0, 0.5], ["Sn", "1b", 0, 0, 0.5], ["Sn", "2c", "1/3", "2/3", 0]], "relaxed_in": "r²SCAN", "before_relaxation": {"source": "a calculated one from the Alexandria database", "space_group": "P-62m", "cell": {"a": 7.773, "c": 3.911}, "sites": [["Hf", "3f", 0.2612, 0, 0], ["Zr", "3g", 0.5993, 0, 0.5], ["Sn", "1b", 0, 0, 0.5], ["Sn", "2c", "1/3", "2/3", 0]]}}, "values": {"formation_energy_eV_per_atom": -0.48, "energy_above_hull_meV_per_atom": 20, "cohesive_energy_eV_per_atom": 5.58, "band_gap_eV": 0.0, "states_at_fermi_level_per_eV_per_atom": 0.47, "unenhanced_sommerfeld_coefficient_mJ_per_K2_per_mol_of_atoms": 1.1, "density_g_per_cm3": 9.52, "volume_Å3_per_atom": 22.58, "magnetic_order": "none", "formation_energy_with_spin_orbit_eV_per_atom": -0.482, "band_gap_with_spin_orbit_eV": 0.0, "states_at_fermi_level_with_spin_orbit_per_eV_per_atom": 0.47, "dimensions_of_bonding": 3, "is_polar": false, "nearest_neighbours_Å": {"Hf–Sn": 2.8, "Zr–Sn": 3.07}, "neighbours": {"Hf": "4 Sn (2 at 2.80 and 2 at 2.91 Å), 6 Zr (2 at 3.27 and 4 at 3.36 Å) and 2 Hf at 3.47 Å", "Zr": "5 Sn (4 at 3.07 and 1 at 3.11 Å) and 6 Hf (2 at 3.27 and 4 at 3.36 Å)", "Sn1": "6 Hf at 2.80 Å and 3 Zr at 3.11 Å", "Sn2": "3 Hf at 2.91 Å and 6 Zr at 3.07 Å"}, "shortest_distances_of_other_pairs_Å": {"Zr–Zr": 3.92, "Sn–Sn": 3.92}, "lowest_mixture_of_other_formulas": [{"formula": "Hf5Zr5Sn6", "space_group": "Amm2", "share_of_atoms": 0.711, "formation_energy_eV_per_atom": -0.545, "structure_is_from": "Alexandria"}, {"formula": "Zr5Sn3", "space_group": "P6_3/mcm", "share_of_atoms": 0.178, "formation_energy_eV_per_atom": -0.633, "structure_is_from": "the Materials Project"}, {"formula": "Hf", "share_of_atoms": 0.111}], "energy_above_that_mixture_meV_per_atom": 20}, "notes_on_the_results": {"notes": ["No lower state came from starting with parallel or opposed spins."]}, "run_times": {"relaxation_and_ground_state": ["The learned potential PET-MAD, first guess at the structure, which DFT may not use (9 atoms): 11 s on 4 vCPUs (AMD EPYC).", "r²SCAN single point, 10 runs (9 atoms): from 10 s (250 k-points, light settings) to 29 s (637 k-points) on 4 vCPUs (AMD EPYC), summing to 3.2 min.", "r²SCAN single point, 4 runs (18 atoms, spin-polarised, light settings): from 22 s (5×5×5 k-mesh) to 43 s (162 k-points) on 16 vCPUs (AMD EPYC), summing to 2.3 min.", "r²SCAN relaxation (9 atoms, 250 k-points, 6 steps): 27 s on 4 vCPUs (AMD EPYC).", "r²SCAN single point with band energies (9 atoms, 250 k-points, bands at 128 k-points): 16 s on 16 vCPUs (AMD EPYC).", "r²SCAN single point with density of states (9 atoms, 128 k-points, 1,024-point k-mesh for the density of states): 20 s on 4 vCPUs (AMD EPYC).", "r²SCAN+SOC single point with density of states (9 atoms, 128 k-points, 1,024-point k-mesh for the density of states): 33 s on 16 vCPUs (AMD EPYC).", "Together these used 66 vCPU-minutes."]}}